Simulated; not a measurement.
{"formula": "Eu2BN2I", "space_group": "R-3m", "property": "effective masses", "method": {"name": "r²SCAN without spin–orbit coupling or phonons, as the bare bands' conductivity masses, averaged over each edge's carriers at 300 K", "program": "The DFT code and BoltzTraP2 26.3.1", "known_error": "We have no test on magnets or on bands as narrow as its holes', whose masses depend strongly on the functional, and whose real carriers often hop as small polarons."}, "notes": ["A carrier's mass is the harmonic mean over directions.", "The distance to the next band is the least at one k-point, among the states within 0.1 eV of the edge.", "A density-of-states mass is that of one band with both spins which would hold as many carriers.", "The moments are held in their order, which a real crystal may have lost at 300 K. Another order, even of nearly the same energy, can halve or double a heavy mass.", "r²SCAN puts europium's filled 4f states too high, so the holes here may be theirs where a real crystal's aren't.", "Coordinates of k are in the reciprocal axes of the conventional cell.", "The remaining notes are on the crystal's structure and ground state.", "r²SCAN can make the volume of a compound of divalent Eu 5% too small.", "r²SCAN puts europium's filled 4f states too high, so the real gap may be much wider than r²SCAN's.", "The ground state's two gaps alone don't show whether spin–orbit coupling has inverted the bands.", "With spin–orbit coupling a gap in r²SCAN is usually too narrow, unless the bands are inverted, so it needn't be nearer the real one than the gap without.", "r²SCAN can choose the wrong magnetic order, or give one to a crystal that really has none."], "caution": "Some of these results are doubtful; see the notes after them.", "values": {"electron_mass_mₑ": 0.61, "electron_masses_by_direction_mₑ": {"in the ab plane": 0.53, "along c": 0.89}, "electron_density_of_states_mass_mₑ": 0.4, "effective_density_of_conduction_states_at_300_K_per_cm3": 6.4e+18, "conduction_bottom_at": "Γ", "distance_to_the_next_conduction_band_of_its_spin_eV": 1.69, "distance_to_the_conduction_bottom_of_the_other_spin_eV": 0.06, "hole_mass_mₑ": 16, "hole_masses_by_direction_mₑ": {"in the ab plane": 14, "along c": 25}, "hole_density_of_states_mass_mₑ": 19, "effective_density_of_valence_states_at_300_K_per_cm3": 2e+21, "valence_top_at": "near k = (0.23, 0.23, 0)", "distance_to_the_next_valence_band_of_its_spin_eV": 0.0, "distance_to_the_valence_top_of_the_other_spin_eV": 2.85}, "structure": {"cell": {"a": 4.09, "c": 27.723}, "sites": [["Eu", "6c", 0, 0, 0.2561], ["B", "3a", 0, 0, 0], ["N", "6c", 0, 0, 0.0485], ["I", "3b", 0, 0, 0.5]], "relaxed_in": "r²SCAN", "starting_structure": "a calculated one from the Open Quantum Materials Database"}, "ground_state": {"method": "r²SCAN", "program": "dft", "energy_above_hull_meV_per_atom": 12, "magnetic_order": "ferromagnetic", "kind_of_order_is_decided_in_this_method": false}, "notes_on_the_results": {"notes": ["Spin–orbit coupling, which is left out, takes much of r²SCAN's gap, so the real masses may be far from these, and even several times lighter.", "The gap of these bands, 0.26 eV, is well under HSE06's, 1.78, so their edges may be other states than the real ones, or have other shapes.", "The remaining notes are on the crystal's structure and ground state.", "The crystal lies 12 meV per atom above another structure of this formula, one from the Materials Project in space group P2_1/m.", "The magnetic order is undecided, since the lowest states are too close to rank with confidence."]}, "run_times": {"this_property": ["r²SCAN single point with band energies, 3 runs (6 atoms, 392 k-points, spin-polarised): from 26 s (bands at 1 k-point) to 38 s (bands at 59 k-points) on 4 vCPUs (Intel Xeon), summing to 95 s.", "r²SCAN single point with band energies, 3 runs (6 atoms, 392 k-points, spin-polarised): from 14 s (bands at 193 k-points) to 21 s (bands at 320 k-points) on 16 vCPUs (Intel Xeon), summing to 51 s.", "BoltzTraP2, band interpolation and Boltzmann transport (6 atoms, 16 bands, 262 irreducible k-points): 12 s on 4 vCPUs (AMD EPYC).", "Together these used 21 vCPU-minutes."]}}